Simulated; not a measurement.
{"formula": "CsYTiS4", "space_group": "P2_1/m", "property": "spin–orbit splittings at the band edges", "method": {"name": "r²SCAN with spin–orbit coupling", "program": "dft", "known_error": "In our tests on 11 semiconductors with no atom heavier than tellurium, r²SCAN's split-off energies were typically 5% under the measured ones (in Carrier and Wei, arXiv:cond-mat/0403409), while its gaps are usually too narrow, and its spin splittings have had only one test against measurement (Sakano et al., arXiv:1205.3005)."}, "notes": ["The bands, and so the gap, were made self-consistent with spin–orbit coupling, with no atom moved.", "The crystal has an inversion, which with time reversal keeps every level twofold, so no band's spins are split.", "Coordinates of k are in the reciprocal axes of the conventional cell.", "The remaining notes are on the crystal's structure and ground state.", "The gap in r²SCAN+rVV10 is typically 20 to 30% too narrow, by our tests."], "structure": {"cell": {"a": 6.542, "b": 6.748, "c": 9.426, "beta": 109.59}, "sites": [["Cs", "2e", 0.2373, 0.25, 0.4424], ["Y", "2e", 0.2846, 0.25, 0.9556], ["Ti", "2e", 0.7267, 0.25, 0.8373], ["S", "2e", 0.9303, 0.25, 0.6885], ["S", "2e", 0.9487, 0.25, 0.0723], ["S", "4f", 0.4877, 0.5042, 0.8062]], "relaxed_in": "r²SCAN+rVV10", "starting_structure": "a calculated one from the Alexandria database"}, "values": {"r²SCAN_gap_without_the_coupling_eV": 2.41, "r²SCAN_gap_with_the_coupling_eV": 2.41, "valence_top_at": "zone-boundary point k = (0.5, 0, 0)", "conduction_bottom_at": "zone-boundary point k = (0, 0, 0.5)", "valence_spin_splitting_meV": 0, "valence_spin_splitting_coefficient_α_eV_Å": 0, "conduction_spin_splitting_meV": 0, "conduction_spin_splitting_coefficient_α_eV_Å": 0}, "ground_state": {"method": "r²SCAN+rVV10", "program": "dft", "energy_above_hull_meV_per_atom": 33, "magnetic_order": "none"}, "notes_on_the_results": {"notes": ["Without the coupling, neither edge is a threefold level that lies clear of the other bands, so no split-off energy is given."]}, "run_times": {"this_property": ["r²SCAN single point, 2 runs (14 atoms): 15 s (24 k-points) and 34 s (96 k-points) on 4 vCPUs (Intel Xeon).", "r²SCAN single point with band energies, 2 runs (14 atoms, 24 k-points): 16 s (bands at 86 k-points) and 17 s (bands at 59 k-points) on 16 vCPUs (Intel Xeon).", "r²SCAN+SOC single point with band energies (14 atoms, 24 k-points, with a search for the band edges over many further k-points): 9 s on 16 vCPUs (AMD EPYC).", "Together these used 14 vCPU-minutes."]}}